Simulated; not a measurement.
{"formula": "GdAuIn", "space_group": "P-62m", "property": "Mössbauer parameters", "of": {"nucleus": "197Au"}, "method": {"name": "r²SCAN", "program": "dft", "known_error": "Those of linear gold(I) were 11 to 38% too small, and those of square-planar gold(III) up to 1.9 mm/s off, most of all where the measured one is near zero. These runs use the DFT code's usual PAW data, as the ground state did."}, "notes": ["The hyperfine field rests on the calculated magnetic order, leaves out its orbital and dipolar parts, which can be as large, and isn't given as a value. It has hardly been tested at this nucleus, and may be several times off.", "Spin–orbit coupling is left out, which can move the gradients at and beside Gd, Au and In. In our tests it moved some heavy elements' by next to nothing, and Bi's in Bi₂Se₃ by over half.", "The gradients are those of the magnetic state, whose order, uneven filling of the orbitals or slight distortion can give a site a gradient or an asymmetry that the structure's symmetry forbids.", "The line was fitted to shifts from −1.47 to +2.45 mm/s, so one outside that range may be further off.", "The remaining notes are on the crystal's structure and ground state.", "r²SCAN can choose the wrong magnetic order in a metal."], "caution": "Some of these results are doubtful; see the notes after them.", "structure": {"cell": {"a": 7.729, "c": 4.05}, "sites": [["Gd", "3f", 0.4074, 0, 0], ["Au", "1a", 0, 0, 0], ["Au", "2d", "1/3", "2/3", 0.5], ["In", "3g", 0.7427, 0, 0.5]], "relaxed_in": "r²SCAN", "starting_structure": "a measured one from the Crystallography Open Database"}, "values": {"sites": {"Au1": {"isomer_shift_mm_per_s": null, "quadrupole_splitting_mm_per_s": 0.97, "Vzz_1e21_V_per_m2": 9.17, "asymmetry": 0.08, "Vzz_axis": "along c", "contact_hyperfine_field_T": null}, "Au2": {"isomer_shift_mm_per_s": null, "quadrupole_splitting_mm_per_s": 2.28, "Vzz_1e21_V_per_m2": 21.5, "asymmetry": 0.04, "Vzz_axis": "along c", "contact_hyperfine_field_T": null}}}, "ground_state": {"method": "r²SCAN", "program": "dft", "energy_above_hull_meV_per_atom": 0, "magnetic_order": "antiferromagnetic", "kind_of_order_is_decided_in_this_method": false}, "notes_on_the_results": {"notes": ["The parameters are for atoms at rest. Velocities are for the γ ray of 77.3 keV. The splitting has the sign of eQVzz, for the ground level's tabulated quadrupole moment Q of +547 mb (Stone, IAEA, INDC(NDS)-0833, 2021). A site's number counts its element's sites in the structure's order.", "At Au1 the isomer shift comes out as +4.33 mm/s.", "At Au1, a coarser mesh of k-points changes the quadrupole splitting by 0.07 mm/s.", "At Au1 the calculation gives a contact hyperfine field of size 35.9 T.", "At Au2 the isomer shift comes out as +5.19 mm/s.", "At Au2 the calculation gives a contact hyperfine field of zero.", "By Löwdin's projections in the DFT code, Au1's d orbitals hold 9.55 electrons, and dxy + dx²−y² − (dxz + dyz)/2 − dz² is +0.01, with z along the axis of Vzz; Au2's d orbitals hold 9.54 electrons, and dxy + dx²−y² − (dxz + dyz)/2 − dz² is −0.01, with z along the axis of Vzz. These counts move charge from anions to cations, so they compare only between sites with like neighbours, and to about 0.03 electron. A positive imbalance makes Vzz more positive, but uneven p orbitals, which aren't counted, often outweigh it.", "The isomer shift is against a source in Pt, from the density at the nucleus by a straight line that is fitted to the measured shifts of 12 sites. It misses those by nearly a fifth of their range, so the shift isn't given as a value."]}, "run_times": {"this_property": ["r²SCAN single point with electric field gradients (18 atoms, 480 k-points, spin-polarised): 12 min on 16 vCPUs (Intel Xeon).", "r²SCAN single point with electric field gradients on a coarser k-mesh as a check (18 atoms, 240 k-points, spin-polarised): 2.7 min on 16 vCPUs (Intel Xeon).", "r²SCAN single point (18 atoms, 240 k-points, spin-polarised): 3.1 min on 16 vCPUs (AMD EPYC).", "Together these used 4.7 vCPU-hours."]}}